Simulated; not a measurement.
{"formula": "ScCrTaO6", "space_group": "P4_2nm", "property": "electric field gradients and quadrupole couplings", "method": {"name": "r²SCAN+U (U = 1 eV on Cr)", "program": "dft", "known_error": "In our tests on 74 crystals, none a known magnet or with a U, 83 quadrupole couplings lay typically 10% from the measured ones, but small ones can be far off, and in four salts with nearly degenerate d orbitals Fe's Mössbauer splittings were mostly 1.6 to 3 times too large."}, "notes": ["The gradients are for atoms at rest. Vzz is the tensor's principal value of largest size. A coupling is the size of eQVzz/h, for the isotope's tabulated quadrupole moment Q (Stone, IAEA, INDC(NDS)-0833, 2021). A site's number counts its element's sites in the structure's order.", "Spin–orbit coupling is left out, which can move the gradients at and beside Ta. In our tests it moved some heavy elements' by next to nothing, and Bi's in Bi₂Se₃ by over half.", "The gradients are those of the magnetic state, whose order, uneven filling of the orbitals or slight distortion can give a site a gradient or an asymmetry that the structure's symmetry forbids. Where it makes a site's atoms differ, the largest is given. An NQR line leaves out the hyperfine field of that order, which would split it.", "The remaining notes are on the crystal's structure and ground state.", "r²SCAN+U can choose the wrong magnetic order, or give one to a crystal that really has none."], "caution": "The crystal's structure or ground state is in some doubt; see the notes after the results.", "structure": {"cell": {"a": 4.648, "c": 9.184}, "sites": [["Sc", "2a", 0, 0, 0], ["Cr", "2a", 0, 0, 0.3294], ["Ta", "2a", 0, 0, 0.662], ["O", "4c", 0.1865, 0.1865, 0.4927], ["O", "4c", 0.2002, 0.2002, 0.1752], ["O", "4c", 0.2104, 0.2104, 0.8201]], "relaxed_in": "r²SCAN+U (U = 1 eV on Cr)", "starting_structure": "a calculated one from the Alexandria database"}, "values": {"sites": {"Sc": {"Vzz_1e21_V_per_m2": 2.79, "asymmetry": 0.64, "Vzz_axis": "at right angles to c", "isotope": "45Sc", "quadrupole_coupling_size_MHz": 14.8, "highest_NQR_line_MHz": 3.04}, "Cr": {"Vzz_1e21_V_per_m2": -8.6, "asymmetry": 0.18, "isotope": "53Cr", "quadrupole_coupling_size_MHz": 31.2, "highest_NQR_line_MHz": 15.7}, "Ta": {"Vzz_1e21_V_per_m2": 15.2, "asymmetry": 0.11, "isotope": "181Ta", "quadrupole_coupling_size_MHz": 1167, "highest_NQR_line_MHz": 250}, "O1": {"Vzz_1e21_V_per_m2": 3.84, "asymmetry": 0.22, "isotope": "17O", "quadrupole_coupling_size_MHz": 2.38, "highest_NQR_line_MHz": 0.706}, "O2": {"Vzz_1e21_V_per_m2": 4.22, "asymmetry": 0.47, "isotope": "17O", "quadrupole_coupling_size_MHz": 2.61, "highest_NQR_line_MHz": 0.754}, "O3": {"Vzz_1e21_V_per_m2": 4.23, "asymmetry": 0.05, "isotope": "17O", "quadrupole_coupling_size_MHz": 2.62, "highest_NQR_line_MHz": 0.785}}}, "ground_state": {"method": "r²SCAN+U", "program": "dft", "energy_above_hull_meV_per_atom": 84, "magnetic_order": "ferromagnetic"}, "notes_on_the_results": {"notes": ["The remaining notes are on the crystal's structure and ground state.", "The electrons with a U may settle in several states, and this is the lowest that a search found in this cell.", "In our tests on oxides of tetravalent or pentavalent Cr, so narrow a gap in r²SCAN with a U was typically a quarter of HSE06's. So it may be several times too narrow, though the only one that we could set against measurement was too wide."]}, "run_times": {"this_property": ["r²SCAN+U single point with electric field gradients (18 atoms, 196 k-points, spin-polarised): 45 s on 4 vCPUs (AMD EPYC)."]}}